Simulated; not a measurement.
{"subject": "Diffusion of one Co adatom on Fe(110)", "series": ["Adatoms on Fe(110), in which the adatom changes", "Co adatoms on metals' bcc (110) faces, in which the substrate's metal changes"], "substrate": "The cell has Fe₆₄ and one adatom, in 9.91 × 9.91 Å at 109°, and is 21.6 Å high. It was cut from the bcc crystal (a = 2.861 Å in RPBE), with close-packed rows along x, and its lowest 32 atoms are held. In RPBE the slab's moments of over 0.3 μB are all parallel. The clean slab was relaxed in each semilocal method, also from one random shake, which found nothing lower by over 0.02 eV. No other reconstruction was tried, whatever the real face does.", "method": {"RPBE": "Plane-wave PAW in the DFT code, with a cutoff of 420 eV (the middle of a smooth one), 3 × 3 k-points centred on Γ, Gaussian smearing of 0.15 eV extrapolated to zero, and a dipole correction. Spin is collinear, with a free moment. Each site and saddle is converged to 0.03 eV/Å on DFT's own forces, and each saddle's DFT curvature along its path is negative or nearly zero, unless a doubt says otherwise. Forces had an SCF tolerance of 1e-6 eV an atom, which is looser than the default. Each energy had the default, and the program's search for lower electronic states. In a magnetic slab that search keeps the order of the slab's moments.", "r²SCAN+rVV10": "Converged in the same way at its own lattice constant (-0.2%), with a cutoff of 510 eV. Its points began at RPBE's, and it had no search of its own for other sites or paths.", "search": "The learned potential PET-OMat-S v1.0.0, corrected to this case's 10 RPBE points, proposed the structures. From 6 unlike places it found 1 site and traced 2 paths between sites, and 2 exchanges with one surface atom, of which DFT followed the lowest if it came within about 0.6 eV of the hops. Every energy here is DFT's, but which sites a saddle joins, and the stability of each point in other directions, rest on that corrected potential. An exchange that DFT didn't follow can still end far below the adatom's lowest site.", "left_out": "The energies have no zero-point or thermal part, and no spin–orbit coupling. The cell is neutral, and the surface has no defects but those named."}, "known_errors": ["Against 87 measured barriers on flat faces, mostly of metals, r²SCAN+rVV10's median error is 26% (0.08 eV), more often too high than too low, which misses our mark of 20%. Between cases that share an adatom or a substrate and differ by over 0.1 eV, it has the right order in 169 of 186 pairs, with a mean error of 47% of the mean difference. The measurements have errors too, and those of different laboratories sometimes differ severalfold. On the 67 that all three have, the median errors are 25% in r²SCAN+rVV10, 26% in PBEsol and 19% in RPBE.", "Against 26 measured adsorption energies of metal atoms, nearly all on metals, r²SCAN+rVV10's median error is 26% (0.53 eV; always guessing the measured median gives 15%), and it binds too strongly in 21. That misses our mark of 10%.", "A harder search from other starts, begun on another potential, was made for 24 random cases of this sort. It changed none of 31 barriers by over 0.03 eV, and 2 more had a value in only one of the searches. Rearranged structures are only met by chance, and it met one over 0.1 eV below the usual search's lowest in 1 of those cases. In one its lowest site was 1.6 eV (20%) higher.", "In 15 random cases on flat metals, two more layers with a finer k-mesh and more vacuum changed barriers by a mean of 0.01 eV (2% of their mean size) and at most 0.03 eV, and adsorption energies by a mean of 0.04 eV (1% or less of their mean size) and at most 0.14 eV. In 1 case the larger cell gave no barrier. In one more the two cells' lowest sites were unlike structures, 2.8 eV apart.", "In 11 random cases on flat metals, a wider cell changed barriers by a mean of 0.01 eV (3% of their mean size) and at most 0.07 eV, and adsorption energies by a mean of 0.04 eV (1% of their mean size) and at most 0.11 eV. In one more the two cells' lowest sites were unlike structures, 1.1 eV apart."], "meanings": "An adsorption energy is from the clean slab and the free atom, and is negative where the atom binds. A barrier for hopping is the highest saddle on the lowest route that was found from the adatom's lowest site to a copy of it, less that site's energy. A structure counts as rearranged, and not as a site, if an atom of the slab has left its place, or if the adatom lies over 2 Å below where it would touch the slab from above (by covalent radii).", "energies_eV": {"barrier for hopping, in the easiest direction": {"RPBE": 0.311, "r²SCAN+rVV10": 0.306}, "adsorption energy": {"RPBE": -3.931, "r²SCAN+rVV10": -4.575}}, "rates_per_second": {"about": "At 25, 100, 250 and 400 °C, for crossing one copy of that saddle from the site that its barrier counts from, by transition-state theory with no tunnelling or recrossing. Every method takes RPBE's prefactors, which treat the adatom alone, on a held slab, as a quantum harmonic oscillator. The prefactors haven't been checked against measurements, and an error of 0.1 eV in a barrier changes a rate 49-fold at 25 °C and 5.6-fold at 400 °C.", "hopping, in the easiest direction": {"prefactor": "2.4e12, 2.3e12, 2.3e12, 2.3e12 (from vibrations of 2.2, 4.3 and 6.6 THz at the site, and 3.9 and 6.8 THz across the saddle)", "RPBE": "1.3e7, 1.5e8, 2.4e9, 1.1e10", "r²SCAN+rVV10": "1.6e7, 1.7e8, 2.6e9, 1.2e10"}}, "routes_in_RPBE": {"barrier for hopping, in the easiest direction": "Routes of this height span the whole plane. On the corrected potential one of them has 1 move, of 2.5 Å, and advances by (0.8, -2.3) Å."}, "sites_and_saddles_in_RPBE": {"lowest site": {"place": "a long bridge (the lattice's own site)", "nearest_neighbours_A": "2 Fe at 2.28, 1 Fe at 2.54, 1 Fe at 2.55", "height_over_the_clean_slab's_outermost_atom_A": 1.66, "most_displaced_atom_of_the_slab": "Fe, by 0.09 Å", "adatom's_Bader_charge_e": -0.09, "adatom's_Hirshfeld_moment_muB_along_the_top_layer's": 2.06, "change_in_the_work_function_eV": -0.26, "atoms_around_the_adatom_A": "Co 0.00 0.00 0.00; Fe -0.85 -1.21 -1.74; Fe 0.86 1.21 -1.74; Fe -1.62 1.15 -1.59; Fe 1.63 -1.15 -1.59; Fe 0.00 0.00 -3.72; Fe -3.30 -1.15 -1.63; Fe -0.01 3.50 -1.63; Fe 0.02 -3.50 -1.63; Fe 3.30 1.15 -1.63"}, "saddle of the hop": {"energy_over_the_lowest_site_eV": 0.311, "place": "a short bridge", "nearest_neighbours_A": "2 Fe at 2.24", "height_over_the_clean_slab's_outermost_atom_A": 1.73, "most_displaced_atom_of_the_slab": "Fe, by 0.13 Å", "adatom's_Bader_charge_e": -0.05, "adatom's_Hirshfeld_moment_muB_along_the_top_layer's": 2.11, "change_in_the_work_function_eV": -0.29, "adatom's_rough_share_of_the_motion_along_the_path": 0.96, "atoms_around_the_adatom_A": "Co 0.00 0.00 0.00; Fe 1.30 -0.03 -1.83; Fe -1.30 0.03 -1.83; Fe -0.39 -2.25 -1.64; Fe 0.39 2.25 -1.64; Fe 2.09 -2.35 -1.70; Fe -2.09 2.35 -1.70; Fe 0.40 -1.18 -3.79; Fe -0.40 1.18 -3.79; Fe -2.87 -2.31 -1.73; Fe 2.87 2.31 -1.73; Fe 3.73 -0.02 -1.71; Fe -3.73 0.02 -1.71"}}, "clean_surface": {"work_function_eV": {"RPBE": 4.62, "r²SCAN+rVV10": 4.99}, "top_layer's_d_band_centre_from_the_Fermi_level_eV": {"RPBE": {"Fe": -0.7}}, "largest_Hirshfeld_moment_of_an_atom_muB": {"RPBE": 2.73, "r²SCAN+rVV10": 2.88}}, "free_atom": {"moment_muB": {"RPBE": 3.0, "r²SCAN+rVV10": 3.0}}, "run_times": ["r²SCAN+rVV10 relaxation of a bulk metal in the DFT code (1 atoms): 10 s on 8 vCPUs (AMD EPYC).", "r²SCAN+rVV10 relaxation of a clean slab (64 atoms): 313 s on 16 vCPUs (AMD EPYC).", "RPBE relaxation of a bulk metal in the DFT code (1 atoms): 7 s on 8 vCPUs (AMD EPYC).", "RPBE relaxation of a clean slab, 2 runs (64 atoms): 170 to 349 s each on 16 vCPUs (Intel Xeon).", "search for sites and paths on the learned potential PET-OMat-S v1.0.0 (65 atoms): 120 s on 8 vCPUs (Intel Xeon).", "RPBE single points that steer the search in the DFT code, 3 runs (65 atoms): 13 to 15 s each on one H100.", "search for sites and paths on the learned potential PET-OMat-S v1.0.0, corrected to the DFT points so far, 2 runs (65 atoms): 127 to 143 s each on 8 vCPUs (AMD EPYC).", "RPBE points that settle a minimum, and its search for lower states, in the DFT code (65 atoms): 39 s on one H100.", "RPBE points that settle a saddle, and its search for lower states, in the DFT code (65 atoms): 33 s on one H100.", "RPBE single point of a clean slab, with the search for lower states, in the DFT code (64 atoms): 142 s on 16 vCPUs (AMD EPYC).", "RPBE states of a free atom in the DFT code (1 atoms): 30 s on 8 vCPUs (AMD EPYC).", "RPBE single points for the adatom's vibrations in the DFT code, 2 runs (65 atoms): 25 to 35 s each on one H100.", "r²SCAN+rVV10 single point of a clean slab, with the search for lower states, in the DFT code (64 atoms): 958 s on 16 vCPUs (Intel Xeon).", "r²SCAN+rVV10 states of a free atom in the DFT code (1 atoms): 152 s on 8 vCPUs (AMD EPYC).", "r²SCAN+rVV10 points that settle a minimum, and its search for lower states, in the DFT code (65 atoms): 32 s on one H100.", "r²SCAN+rVV10 points that settle a saddle, and its search for lower states, in the DFT code (65 atoms): 44 s on one H100."]}